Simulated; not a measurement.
{"film": "amorphous LaAlO₃", "guest": "La", "charge": "+3", "method": "Plane-wave PAW DFT in our DFT code, at Γ, in fixed periodic cells with one added atom of the guest. Many starts were proposed by a learned potential, and r²SCAN found every structure here, with a cutoff of 330 eV, coarse grids and a held total spin. Energies are single points at those structures, with a free spin and the program's search for lower electronic states, in r²SCAN, r²SCAN+rVV10 and PBEsol at 570 eV, and in HSE06 and DD-PBE0 at 510 eV. (The cutoffs are smooth, and the program's warnings quote their upper ends, 10% higher.) Another method may prefer another site, spin or path than r²SCAN's. DD-PBE0 is PBE0 with 1/ε∞ of exact exchange, here 0.29. A full shell with a wide gap was tested for a magnetic state only in r²SCAN. There is no spin–orbit coupling, and no thermal or zero-point term. A cell's highest filled and lowest empty Kohn–Sham levels are given where they lie at the guest, shifted for its images, which can put them outside the gap.", "cells": "The film is modelled by 6 periodic cells, with no surface, which were chosen from 8 for a low energy and a wide gap. First the learned potential PET-MAD-S 1.6 quenched them from the melt at a median rate of about 60 K/ps, with springs to keep hot anions from pairing. r²SCAN, in an earlier build of our DFT code, then aged each by keeping whichever of over 100 local disturbances lowered it, and r²SCAN+rVV10 relaxed it to zero stress. This record uses 2 of them.", "check_against_measurements": "This film and charge haven't been checked. In the method's main check, which it missed, singly charged ions' barriers in SiO₂ and As₂Se₃ were about a quarter too low. Six looser comparisons were from 56% too low to 31% too high, and four disputed or doubtful measurements were missed by factors of 2 to 9.", "known_errors": "Cells' barriers scatter by a median 21% of their mean. A missed chain leaves a barrier too high, and a missed site too low. Searched twice as hard from another seed, 11 barriers under 2.8 eV moved by a mean of 7% (37% at worst). Higher ones are usually too high: 11 moved by a mean of 12% (39% at worst), mostly downwards. The RPA, at r²SCAN's structures, differed from 113 full shells' barriers by a mean of 4%, and VASP's r²SCAN from 14 barriers by 1%. In cells four times as large, 9 barriers at charge +1 moved by a mean of 1.4%, and 3 other saddles weren't found again. Real films have rarer and deeper traps, and other defects, than a few small cells do.", "film_alone": {"atoms_in_a_cell": {"Al": 21, "La": 21, "O": 63}, "density_g_per_cm3": 4.99, "r²SCAN_permittivity_at_Γ_as_a_median_of_three_cells": {"static": 16.14, "optical": 3.48}, "gap_at_Γ_eV": {"r²SCAN": 4.15, "r²SCAN+rVV10": 4.06, "PBEsol": 3.61, "HSE06": 5.2, "DD-PBE0": 6.3}}, "definitions": "A cell's barrier is the highest top on the lowest chain of hops found that takes the guest from its lowest site to a site at least 10 Å away, and counts from the lowest site. The search, in r²SCAN, pulled the guest from the low sites in many directions, ran elastic bands between some of them, converged the saddles that mattered, and relaxed to both sides of each. The other methods were run only at the first site and r²SCAN's one or two highest tops, so they can miss their own highest. It's that atom's own barrier, with no field and no other defect. The charge is the whole cell's, and the barrier has no correction for its images. The film's strain energy is that of its atoms as they stand, with the guest taken away, over the untouched film. Its lasting change compares the last site with the first, each emptied and relaxed. Two of the film's atoms count as bonded up to 0.33 Å over their covalent radii's sum, unless both are Si, Ge, B or P and they share two or more N, O or C neighbours. A bond is listed as broken or made only if their distance also changes by over 0.5 Å, and a metal's contacts with metals, Si or Ge aren't listed.", "this_charge's_mean_energy_over_the_stablest_at_mid-gap_eV": {"r²SCAN": 0.0, "HSE06": 0.0}, "mean_barrier_eV": {"r²SCAN": 4.09, "r²SCAN+rVV10": 4.11, "PBEsol": 3.72, "HSE06": 4.15, "DD-PBE0": 4.21}, "methods_spread_percent_of_r²SCAN's": 12, "methods_agree_on_the_cells'_order": true, "rates": {"about": "log₁₀ of the rate a second of such a move, from each method's mean barrier, with an assumed prefactor of 10¹³ a second, no field, and the film and the charge unchanged. An error of 0.2 eV is 1.5 powers of ten at 400 °C.", "100 °C": {"r²SCAN": -42.2, "r²SCAN+rVV10": -42.5, "PBEsol": -37.2, "HSE06": -43.1, "DD-PBE0": -43.9, "r²SCAN's_slowest_and_fastest_cells": [-43.2, -41.2]}, "400 °C": {"r²SCAN": -17.6, "r²SCAN+rVV10": -17.8, "PBEsol": -14.9, "HSE06": -18.1, "DD-PBE0": -18.5, "r²SCAN's_slowest_and_fastest_cells": [-18.2, -17.0]}}, "by_cell": {"cell 1": {"search": "8 paths that a learned potential proposed, 290 pulls and 13 bands met 123 sites and 35 converged saddles, in 16,907 force calls, of which the last 4,887 gained little or nothing.", "barrier_eV": {"r²SCAN": 4.16, "r²SCAN+rVV10": 4.26, "PBEsol": 3.73, "HSE06": 4.13, "DD-PBE0": 4.2}, "r²SCAN": {"lowest_site": {"film's_bonds_changed": {"broken": {"Al–O": 2, "La–O": 8}, "made": {"Al–O": 1, "La–O": 9}}, "neighbours_Å": "O 2.39, O 2.42, O 2.46, O 2.48, O 2.58, O 2.60, O 2.62, O 2.81", "guest's_Bader_charge_e": 2.14, "cell's_moment_μB": 0, "film's_strain_energy_eV": 6.23, "atoms_within_3.6_Å_of_the_guest_xyz": "O 1.49 -0.17 -1.87; O 1.64 1.73 0.42; O -0.21 -2.38 0.58; O -1.47 -0.61 -1.91; O -1.14 2.31 0.17; O -0.09 0.66 2.52; O 2.02 -1.09 1.27; O -2.77 -0.04 0.48; Al -2.69 1.72 0.66; Al 1.14 -2.53 1.77; Al -3.07 -0.74 -1.15; La 0.27 -2.09 -2.85"}, "highest_top": {"distance_from_the_lowest_site_Å": 6.4, "film's_bonds_changed_since_then": {"broken": {"Al–O": 4, "La–O": 17}, "made": {"Al–O": 5, "La–O": 15}}, "neighbours_Å": "O 2.13, O 2.47, O 2.47, O 2.50, O 2.60, O 2.62, O 2.99", "guest's_Bader_charge_e": 2.08, "cell's_moment_μB": 0, "film's_strain_energy_eV": 8.42, "atoms_within_3.6_Å_of_the_guest_xyz": "O -1.02 -0.20 1.85; O -1.62 -0.46 -1.80; O 1.67 1.81 -0.20; O -0.35 -2.48 -0.03; O -0.94 2.40 0.32; O 2.45 -0.87 -0.30; Al 2.44 0.54 -1.26; Al 0.64 2.73 0.95; O 1.40 0.22 -2.63; Al -0.62 -2.73 1.71; La -3.20 -0.91 0.14; La 0.10 -1.95 -2.70; Al -0.56 0.85 3.19; O 0.62 2.07 2.56"}, "hops": [{"top_eV": 4.15, "neighbours_at_the_top_Å": "O 2.18, O 2.20, O 2.31, O 2.35, O 2.82, La 3.08, La 3.16", "next_site_eV": 1.23, "neighbours_there_Å": "O 2.33, O 2.41, O 2.44, O 2.45, O 2.54, O 2.59, O 2.65, O 2.96", "guest_moves_Å": 4.9, "film's_largest_move_Å": 1.5, "lesser_sites_passed": 1}, {"top_eV": 2.01, "neighbours_at_the_top_Å": "O 2.34, O 2.43, O 2.47, O 2.50, O 2.53, O 2.54, O 2.58, O 2.85", "next_site_eV": 1.54, "neighbours_there_Å": "O 2.38, O 2.43, O 2.49, O 2.49, O 2.50, O 2.53, O 2.66, O 2.76", "guest_moves_Å": 0.2, "film's_largest_move_Å": 1.2}, {"top_eV": 4.16, "neighbours_at_the_top_Å": "O 2.13, O 2.47, O 2.47, O 2.50, O 2.60, O 2.62, O 2.99", "next_site_eV": 1.14, "neighbours_there_Å": "O 2.35, O 2.41, O 2.51, O 2.54, O 2.60, O 2.66, O 2.74, O 3.03, O 3.18", "guest_moves_Å": 3.8, "film's_largest_move_Å": 1.3}, {"top_eV": 1.45, "neighbours_at_the_top_Å": "O 2.33, O 2.49, O 2.51, O 2.54, O 2.55, O 2.58, O 2.67, O 2.75, O 3.28", "next_site_eV": 0.65, "neighbours_there_Å": "O 2.44, O 2.46, O 2.50, O 2.50, O 2.57, O 2.58, O 2.62, O 2.67", "guest_moves_Å": 0.5, "film's_largest_move_Å": 1.1}, {"top_eV": 1.89, "neighbours_at_the_top_Å": "O 2.27, O 2.28, O 2.37, O 2.53, O 2.68, O 3.03", "next_site_eV": 1.67, "neighbours_there_Å": "O 2.26, O 2.29, O 2.41, O 2.41, O 2.52, O 2.70", "guest_moves_Å": 3.1, "film's_largest_move_Å": 2.8, "lesser_sites_passed": 1}], "film's_bonds_changed_at_the_end": {"broken": {"Al–O": 3, "La–O": 13}, "made": {"Al–O": 4, "La–O": 13}}, "lasting_change_in_the_film_eV": 0.65}}, "cell 2": {"search": "6 paths that a learned potential proposed, 223 pulls and 4 bands met 118 sites and 45 converged saddles, in 13,051 force calls, of which the last 5,021 gained little or nothing.", "barrier_eV": {"r²SCAN": 4.01, "r²SCAN+rVV10": 3.96, "PBEsol": 3.72, "HSE06": 4.17, "DD-PBE0": 4.21}, "r²SCAN": {"lowest_site": {"film's_bonds_changed": {"broken": {"Al–O": 3, "La–O": 11}, "made": {"Al–O": 3, "La–O": 8}}, "neighbours_Å": "O 2.34, O 2.39, O 2.39, O 2.50, O 2.58, O 2.70, O 2.77, O 3.25", "guest's_Bader_charge_e": 2.13, "cell's_moment_μB": 0, "film's_strain_energy_eV": 4.84, "atoms_within_3.6_Å_of_the_guest_xyz": "O 0.08 -0.01 -2.34; O -0.38 -2.25 -0.73; O -1.68 1.64 -0.44; O 1.72 0.84 1.61; O 0.68 -1.76 1.76; O -2.41 -0.56 1.08; O 1.89 1.75 -1.02; Al 2.12 -0.80 2.18; Al -3.10 0.69 -0.02; O -0.69 0.61 3.11; Al 2.63 1.86 0.52; Al -1.98 -0.52 2.85; O 3.09 -1.55 0.96"}, "highest_top": {"distance_from_the_lowest_site_Å": 1.7, "film's_bonds_changed_since_then": {"broken": {"Al–O": 3, "La–O": 13}, "made": {"Al–O": 4, "La–O": 16}}, "neighbours_Å": "O 2.24, O 2.38, O 2.54, O 2.55, O 2.56, O 2.63, O 2.90, La 3.08", "guest's_Bader_charge_e": 2.1, "cell's_moment_μB": 0, "film's_strain_energy_eV": 8.05, "atoms_within_3.6_Å_of_the_guest_xyz": "O 2.22 -0.26 -0.05; O -0.03 -1.17 -2.08; O -1.76 -1.83 -0.02; O -0.31 -0.64 2.45; O -2.35 0.71 0.71; O -0.19 1.83 -1.88; O 1.52 1.69 1.81; Al -2.62 -0.94 1.17; Al 2.64 0.24 1.53; La -2.44 0.45 -1.82; La 2.44 -1.29 -2.24"}, "hops": [{"top_eV": 4.01, "neighbours_at_the_top_Å": "O 2.24, O 2.38, O 2.54, O 2.55, O 2.56, O 2.63, O 2.90, La 3.08", "next_site_eV": 3.02, "neighbours_there_Å": "O 2.21, O 2.32, O 2.37, O 2.63, O 2.66, O 2.76, La 3.11, O 3.16, O 3.21", "guest_moves_Å": 2.6, "film's_largest_move_Å": 2.1, "lesser_sites_passed": 3}, {"top_eV": 4.01, "neighbours_at_the_top_Å": "O 2.19, O 2.32, O 2.52, O 2.60, O 2.70, O 2.73, O 2.79", "next_site_eV": 1.54, "neighbours_there_Å": "O 2.20, O 2.30, O 2.34, O 2.50, O 2.54, O 3.09, O 3.13", "guest_moves_Å": 4.1, "film's_largest_move_Å": 2.3, "lesser_sites_passed": 4}, {"top_eV": 2.9, "neighbours_at_the_top_Å": "O 2.27, O 2.31, O 2.32, O 2.56, O 2.88, O 2.91, O 3.03", "next_site_eV": 1.07, "neighbours_there_Å": "O 2.27, O 2.33, O 2.37, O 2.42, O 2.56, O 2.57, O 2.97", "guest_moves_Å": 1.2, "film's_largest_move_Å": 2.1, "lesser_sites_passed": 7}, {"top_eV": 3.95, "neighbours_at_the_top_Å": "O 2.17, O 2.30, O 2.30, O 2.45, O 3.06", "next_site_eV": 1.81, "neighbours_there_Å": "O 2.29, O 2.30, O 2.33, O 2.39, O 2.48, O 2.95, O 3.19", "guest_moves_Å": 4.6, "film's_largest_move_Å": 1.3, "lesser_sites_passed": 8}, {"top_eV": 2.66, "neighbours_at_the_top_Å": "O 2.27, O 2.31, O 2.31, O 2.37, O 2.48, O 2.82", "next_site_eV": 2.07, "neighbours_there_Å": "O 2.33, O 2.33, O 2.37, O 2.50, O 2.67, O 2.94, O 3.04", "guest_moves_Å": 2.0, "film's_largest_move_Å": 2.3, "lesser_sites_passed": 3}, {"top_eV": 3.91, "neighbours_at_the_top_Å": "O 2.23, O 2.24, O 2.28, O 2.70, O 2.77, O 3.00, O 3.01", "next_site_eV": 3.37, "neighbours_there_Å": "O 2.38, O 2.39, O 2.47, O 2.49, O 2.58, O 2.65, O 2.84, O 2.88, O 3.07, La 3.30", "guest_moves_Å": 2.9, "film's_largest_move_Å": 2.1, "lesser_sites_passed": 2}], "film's_bonds_changed_at_the_end": {"broken": {"Al–O": 3, "La–O": 12}, "made": {"Al–O": 3, "La–O": 11}}, "lasting_change_in_the_film_eV": -0.22}}}, "run_times": ["further relaxations at one charge, in r²SCAN at the searches' cutoff, in our DFT code, 2 runs (106 atoms): 1,447 to 2,701 s each on 8 vCPUs (AMD EPYC, Intel Xeon).", "a stretch of the search for hops, in r²SCAN at the searches' cutoff, in our DFT code, 8 runs (106 atoms): 3,175 to 8,452 s each on 16 vCPUs (AMD EPYC, Intel Xeon).", "searches for saddles and their ends with a learned potential, and not DFT, 4 runs (106 atoms): 441 to 773 s each on one shared H100.", "saddles from proposed paths, in r²SCAN at the searches' cutoff, in our DFT code, 2 runs (106 atoms): 4,517 to 5,074 s each on 8 vCPUs (AMD EPYC).", "single points in r²SCAN, with the search for lower states, in our DFT code, 8 runs (105 to 106 atoms): 191 to 651 s each on 8 vCPUs (AMD EPYC, Intel Xeon).", "single points in r²SCAN, then r²SCAN+rVV10, then PBEsol, with the search for lower states, in our DFT code, 6 runs (106 atoms): 83 to 377 s each on 8 vCPUs (AMD EPYC, Intel Xeon).", "single points in HSE06, then DD-PBE0, with the search for lower states, in our DFT code, 6 runs (106 atoms): 15 to 25 s each on one H100.", "relaxations of the film with the guest taken out, in r²SCAN at the searches' cutoff, in our DFT code, 2 runs (105 atoms): 477 to 777 s each on 4 vCPUs (AMD EPYC, AMD EPYC 9755)."]}